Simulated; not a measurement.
{"formula": "ScWMo", "space_group": "Imma", "property": "optical response and colour of a metal", "method": {"name": "r²SCAN", "program": "dft", "known_error": "In our tests on 21 metals, its reflectance near 633 nm missed the measured one by 4 percentage points in the median, but by 19 to 28 in copper, TiN and AuAl₂, and in an earlier test by 38 in VN."}, "notes": ["The spectrum is that of independent particles, without local fields or spin–orbit coupling. The free electrons' damping isn't calculated, but taken as 0.1 eV. The transitions between bands are smeared by 0.1 eV, and their lifetimes, which would smooth peaks and dips, are left out.", "A reflectance is a flat surface's at normal incidence, and the colour is that of its mirror reflection in daylight. They and ε are means over polarisations. The film is free-standing and has that mean ε, and the sunlight is AM1.5G. The sphere is far smaller than the wavelength, and a value for a range is a mean over photon energy.", "The lowest plasmon is taken as the first energy at which ε₁ rises through zero with an ε₂ under 2, or under 5 if that zero is sharp. The strongest peak of energy loss can lie far higher. Over 8 eV ε₁ often grazes zero, so the plasmon can be many eV wide, and another zero could have counted. Its energy hasn't been tested against measurement."], "structure": {"cell": {"a": 5.347, "b": 5.39, "c": 7.596}, "sites": [["Sc", "4e", 0, 0.25, 0.6253], ["W", "4a", 0, 0, 0], ["Mo", "4c", 0.25, 0.25, 0.25]], "relaxed_in": "r²SCAN", "starting_structure": "a calculated one from the Alexandria database"}, "values": {"unscreened_plasma_energy_of_free_electrons_eV": 5.45, "least_unscreened_plasma_energy_over_polarisations_eV": 5.34, "polarisation_of_plasmon_and_onset": "none, as they are those of the mean ε", "lowest_plasmon_eV": 10.36, "interband_onset_eV": null, "reflectance_percent": {"450 nm": 62, "550 nm": 66, "633 nm": 62, "650 nm": 61}, "permittivity_at_633_nm": {"ε1": 0.67, "ε2": 36}, "interband_ε2": {"0.5 eV": 93, "0.75 eV": 67, "1 eV": 34, "1.25 eV": 26, "1.5 eV": 26, "2 eV": 36, "3 eV": 15, "5 eV": 12}, "colour_CIELAB": {"L*": 85, "a*": -3, "b*": 3, "C*": 4}, "sunlight_absorbed_by_an_opaque_piece_percent": 34, "daylight_through_a_10_nm_film_percent": 13, "width_of_hyperbolic_range_eV": 0.0, "absorption_of_a_small_sphere_in_water_um2_per_um3": {"400 to 700 nm": 11, "700 to 1350 nm": 4.4}, "mean_interband_ε2_from_800_to_2500_nm": 45}, "ground_state": {"method": "r²SCAN", "program": "dft", "energy_above_hull_meV_per_atom": 62, "magnetic_order": "none"}, "notes_on_the_results": {"notes": ["The free electrons' plasma energy is 5.45 eV (5.6 along a, 5.3 along b and 5.4 along c). The mean ε₁ first rises through zero at 1.45 eV, but with an ε₂ of 27 that is too damped to count as a plasmon. The lowest zero that is sharp, or has little loss, is the plasmon at 10.36 eV.", "Up to 8 eV, the mean ε₂ of the transitions between bands has a local peak of 36 at 2.0 eV. It is already over 1 at 0.3 eV, the lowest energy that is looked at, so no onset is given. A clear window, in which it stays under 1 just above the plasmon, is looked for only where the plasmon lies under 5 eV.", "At 633 nm, by axis, ε is −1.1 + 36i along a, 2.6 + 35i along b and 0.52 + 36i along c.", "The absorption of a small sphere of it in water has no strong, clear peak between 0.5 and 5 eV, but rises to 46 μm² per μm³ by 5 eV. The sphere's plasmon needs ε₁ near −3.5 and a small ε₂.", "From 1.92 eV to 2.02 eV, ε₁ is negative for one polarisation and positive for another, and that is the widest of several such stretches. But to count as hyperbolic it has to be larger in size than ε₂ in both, and no such range is 0.05 eV wide. Within that stretch it comes nearest at 1.98 eV, where ε is −1.8 + 36i along a, 1.8 + 36i along b and −0.37 + 36i along c."]}, "run_times": {"this_property": ["r²SCAN single point with independent-particle optics (6 atoms, 8×8×8 k-mesh, 105 bands, k·p interpolation between the k-points): 76 s on 4 vCPUs (AMD EPYC)."]}}